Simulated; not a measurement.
{"formula": "FeSi", "space_group": "P2_13", "property": "the optical frequencies, with the atoms that move in each", "method": {"name": "lattice dynamics at Γ, starting from the crystal as relaxed in r²SCAN-L", "program": "VASP 6.6.1", "run_in": "r²SCAN-L", "as_run": ["VASP calculated the vibrations at Γ from displacements in r²SCAN-L, for the relaxed crystal."], "in_general": "The harmonic frequencies at the zone centre of the primitive cell are calculated in the ground state's own method and magnetic order, for a metal or an insulator. They leave out the longitudinal shift, anharmonicity and the rest of the zone, so they can't show that a crystal is stable. Against 15 or more crystals' measurements, r²SCAN's and HSE06's highest frequency was typically 2 or 3% off, more if soft. Our DFT code gives the force constants, or VASP the forces on displaced atoms, from which our own scripts take them. The scripts impose the crystal's symmetry and the acoustic sum rule, and find the modes."}, "notes": ["VASP calculated the vibrations at Γ from displacements in r²SCAN-L, for the relaxed crystal."], "structure": {"cell": {"a": 4.426}, "sites": [["Fe", "4a", 0.1138, 0.1138, 0.1138], ["Si", "4a", 0.4091, 0.4091, 0.4091]], "relaxed_in": "r²SCAN-L", "starting_structure": "a calculated one from the Materials Project"}, "values": {"lowest_optical_vibration_at_Γ_in_cm⁻¹": 218, "highest_vibration_at_Γ_without_the_longitudinal_shift_in_cm⁻¹": 475}, "notes_on_the_results": {"notes": ["Optical vibrations at Γ in cm⁻¹, each with the element that has the largest share of its kinetic energy: 218 (×2, 55% Fe), 247 (×3, 62% Fe), 247 (98% Fe), 302 (×3, 57% Fe), 349 (×2, 55% Si), 351 (×3, 52% Fe), 365 (×3, 56% Si), 413 (98% Si), 475 (×3, 81% Si). In a polar crystal these are the transverse frequencies.", "Each element's frequency in cm⁻¹, if one of its atoms moved in every primitive cell, all in step, with the other atoms held, as a root mean square over sites and directions: Fe 287 and Si 352. The root mean square of all the frequencies at Γ, with the three acoustic ones as zero, is 321 cm⁻¹."]}, "run_times": {"this_calculation": ["VASP, r²SCAN-L forces in one displaced cell for Γ phonons, 4 runs (8 atoms, 432 k-points): 3.0 to 4.4 min each on 16 vCPUs, summing to 15 min."]}}